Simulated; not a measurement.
{"formula": "K3Mn2F7", "space_group": "I4/mmm", "property": "effective masses", "method": {"name": "r²SCAN+U without spin–orbit coupling or phonons, as the bare bands' conductivity masses, averaged over each edge's carriers at 300 K", "program": "The DFT code and BoltzTraP2 26.3.1"}, "notes": ["A carrier's mass is the harmonic mean over directions.", "The distance to the next band is the least at one k-point, among the states within 0.1 eV of the edge.", "The masses are averaged over magnetic domains.", "The moments are held in their order, which a real crystal may have lost at 300 K. Another order, even of nearly the same energy, can halve or double a heavy mass.", "Values are capped at 50 mₑ. A heavier mass is only rough, and the interpolation's noise can make it far too light.", "These masses can depend strongly on the U, and with the same U two codes differed by a quarter in one of our tests. Real carriers in such a crystal may hop as small polarons, which are left out.", "The remaining notes are on the crystal's structure and ground state.", "In our tests on five chlorides and bromides, the gap in r²SCAN with a U was up to 1.5 eV too narrow. We have tested no fluoride, whose gap may be several eV too narrow.", "r²SCAN+U can choose the wrong magnetic order, or give one to a crystal that really has none."], "caution": "Some of these results are doubtful; see the notes after them.", "structure": {"cell": {"a": 4.189, "c": 21.516}, "sites": [["K", "2a", 0, 0, 0], ["K", "4e", 0, 0, 0.1849], ["Mn", "4e", 0, 0, 0.4017], ["F", "2b", 0, 0, 0.5], ["F", "4e", 0, 0, 0.3046], ["F", "8g", 0, 0.5, 0.0962]], "relaxed_in": "r²SCAN+U (U = 1.7 eV on Mn)", "starting_structure": "a calculated one from the Materials Project"}, "values": {"electron_mass_mₑ": 0.55, "electron_masses_by_direction_mₑ": {"in the ab plane": 0.54, "along c": 0.58}, "electron_density_of_states_mass_mₑ": 0.55, "effective_density_of_conduction_states_at_300_K_per_cm3": 1e+19, "distance_to_the_next_conduction_band_of_its_spin_eV": 1.34, "hole_mass_mₑ": 38, "hole_masses_by_direction_mₑ": {"in the ab plane": 28, "along c": "over 50"}, "hole_density_of_states_mass_mₑ": 26, "effective_density_of_valence_states_at_300_K_per_cm3": 3.4e+21, "distance_to_the_next_valence_band_of_its_spin_eV": 0.0}, "ground_state": {"method": "r²SCAN+U", "program": "dft", "energy_above_hull_meV_per_atom": 0, "magnetic_order": "antiferromagnetic"}, "notes_on_the_results": {"notes": ["Holes: 28.0 mₑ in the ab plane and 140 along c, with a harmonic mean of 38.1. Their density-of-states mass, with all bands and valleys, is 26.3 mₑ. At the edge's own wavevector, the next band of its spin lies 0.06 eV lower. Among the states within 0.1 eV of the edge, that vertical distance falls to zero.", "The magnetic cell is twice as large as the crystal's primitive cell. That folds the bands, so the next band can be the same one, brought from another wavevector."], "on_the_method": {"known_error": "We have no test on magnets or on bands as narrow as its holes', whose masses depend strongly on the functional and the U, and whose real carriers often hop as small polarons."}}, "run_times": {"this_property": ["r²SCAN+U single point with band energies, 6 runs (24 atoms, 100 k-points, spin-polarised): from 13 s (bands at 1 k-point) to 64 s (bands at 320 k-points) on 16 vCPUs (AMD EPYC), summing to 3.9 min.", "BoltzTraP2, band interpolation and Boltzmann transport (24 atoms, 10 bands, 267 irreducible k-points): 5 s on 4 vCPUs (Intel Xeon).", "Together these used 63 vCPU-minutes."]}}